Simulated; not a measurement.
{"material": "amorphous Fe₆₉Si₁₆Ta₁₀P₅", "nominal_atomic_percent": {"Fe": 69.0, "P": 5.0, "Si": 16.0, "Ta": 10.0}, "how_its_cells_were_made": "The learned potential PET-OMat-S 1.0 cooled 4 melts of about 100 atoms (starting temperature 1800 to 2100 K) at 20 to 24 K/ps, with its pressure corrected to DFT's, to 45% of their starting temperature, and then to 300 K in a few ps. VASP, in r²SCAN at one k-point, with collinear spin from a ferromagnetic start, then relaxed each glass's atoms and volume at 0 K. So fast a quench leaves more disorder than a real glass has, and the composition may really crystallise or unmix.", "cell": "Number 1 of 3. One cell's values scatter about the glass's.", "atoms_in_the_cell": {"Fe": 68, "P": 5, "Si": 16, "Ta": 9}, "structure": {"method": "A learned potential's quench, relaxed in r²SCAN by VASP.", "cubic_cell_side_angstrom": 10.654, "positions_angstrom": {"Fe": [[2.85, 5.49, 3.17], [8.4, 4.12, 6.84], [7.72, 2.6, 1.18], [4.99, 9.79, 4.62], [0.32, 10.46, 7.63], [2.28, 1.27, 7.31], [7.98, 1.28, 3.07], [7.42, 7.96, 7.58], [5.8, 8.59, 0.68], [1.09, 8.45, 6.44], [9.63, 4.83, 4.73], [7.53, 0.11, 0.4], [10.27, 3.59, 0.92], [2.25, 4.88, 8.84], [6.94, 2.08, 6.93], [3.61, 9.43, 2.64], [3.91, 7.45, 4.04], [5.94, 8.19, 3.01], [8.78, 0.86, 5.59], [5.53, 2.33, 10.54], [7.14, 6.65, 1.59], [9.08, 1.65, 7.9], [9.64, 6.55, 1.84], [4.02, 8.12, 6.44], [7.06, 1.08, 9.02], [9.53, 10.11, 9.77], [5.08, 10.64, 10.11], [0.32, 5.38, 7.08], [2.3, 6.37, 5.7], [4.01, 1.41, 3.58], [3.15, 2.63, 9.73], [4.23, 6.14, 7.91], [6.32, 7.62, 5.4], [5.84, 3.55, 5.52], [10.01, 3.87, 9.01], [4.41, 6.43, 1.43], [5.59, 5.49, 3.28], [3.0, 3.84, 6.67], [8.32, 7.13, 3.82], [7.42, 9.67, 4.49], [8.38, 7.81, 10.27], [9.57, 8.86, 5.48], [2.9, 10.36, 5.39], [0.52, 1.37, 9.5], [1.4, 8.72, 9.48], [6.22, 3.04, 3.15], [4.37, 8.57, 8.86], [6.26, 4.5, 0.88], [1.9, 3.06, 2.84], [8.67, 5.95, 8.51], [0.23, 6.83, 4.4], [8.3, 4.54, 2.63], [2.02, 4.72, 0.7], [9.9, 0.82, 1.4], [3.49, 0.8, 1.21], [4.38, 1.68, 5.96], [10.64, 8.88, 2.84], [5.19, 3.8, 7.97], [1.2, 10.15, 0.73], [7.42, 3.68, 9.1], [0.51, 0.16, 5.34], [6.57, 5.68, 7.22], [1.4, 4.33, 4.83], [10.25, 2.48, 3.4], [3.08, 6.83, 10.08], [2.69, 0.26, 9.53], [10.0, 8.04, 8.09], [4.7, 5.67, 5.64]], "P": [[10.37, 8.41, 0.6], [1.34, 3.05, 8.27], [6.72, 9.23, 9.35], [2.68, 9.67, 7.59], [9.62, 10.63, 3.66]], "Si": [[2.15, 1.99, 5.03], [8.48, 5.18, 0.15], [3.37, 9.04, 0.36], [6.33, 1.14, 4.78], [1.52, 2.04, 0.8], [8.16, 2.98, 4.73], [3.85, 3.75, 4.34], [1.96, 7.01, 8.0], [4.66, 1.47, 8.28], [7.25, 5.3, 4.9], [0.48, 4.99, 2.73], [4.28, 4.72, 10.09], [1.84, 8.61, 4.19], [8.97, 6.62, 6.22], [8.58, 10.03, 7.41], [9.04, 1.93, 10.14]], "Ta": [[1.8, 7.35, 1.72], [0.21, 6.22, 10.0], [1.52, 0.43, 3.01], [5.83, 0.33, 2.22], [4.09, 3.44, 1.72], [10.62, 2.76, 6.27], [8.22, 9.09, 2.06], [5.88, 10.13, 7.02], [6.22, 6.44, 9.71]]}}, "density": {"method": "The volume that VASP's r²SCAN gave after the learned potential's quench.", "known_error": "Against 31 measured amorphous metals it was 3% high on average, and its root-mean-square error in a change was 9%.", "g_per_cm3": 8.28}}